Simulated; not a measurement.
{"formula": "MgAlBO4", "space_group": "Pnma", "property": "Bader charges", "method": {"name": "r²SCAN, with Bader's analysis of the density", "program": "our DFT code", "known_error": "In our tests on over 100 crystals, our DFT code's and VASP's mean charges of an element differed by 0.01 e in the median, and by about 0.3 e at most, in perchlorates, where our DFT code's match a calculation with all the electrons."}, "notes": ["A Bader charge is not an oxidation state: in a salt it's usually smaller, and in an alloy it also counts how the atoms share the space.", "Our own script averages the atoms' charges, and gives any maximum of the density on a bond between two like atoms of a non-metal or metalloid to those atoms.", "The remaining notes are on the crystal's structure and ground state.", "The gap in r²SCAN is typically 20 to 30% too narrow, by our tests."], "structure": {"cell": {"a": 9.867, "b": 5.673, "c": 4.325}, "sites": [["Mg", "4c", 0.2243, 0.25, 0.4859], ["Al", "4a", 0, 0, 0], ["B", "4c", 0.4127, 0.25, 0.9086], ["O", "4c", 0.056, 0.25, 0.7561], ["O", "4c", 0.4193, 0.25, 0.2405], ["O", "8d", 0.1489, 0.5386, 0.2649]], "relaxed_in": "r²SCAN", "starting_structure": "a measured one from the Crystallography Open Database"}, "values": {"mean_charges_e": {"Mg": 1.77, "Al": 2.59, "B": 2.41, "O": -1.69}, "mean_basin_volumes_Å3": {"Mg": 4.7, "Al": 3.1, "B": 1.2, "O": 12.9}}, "ground_state": {"method": "r²SCAN", "program": "our DFT code", "energy_above_hull_meV_per_atom": 0, "magnetic_order": "none"}, "run_times": {"this_property": ["Our DFT code, r²SCAN single point with Bader charges (28 atoms, 168 k-points): 9 s on 16 vCPUs (AMD EPYC)."]}}